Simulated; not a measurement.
{"formula": "Na2Si2O5", "space_group": "P2_1/c", "property": "band gap", "method": {"name": "HSE06, without phonons or spin–orbit coupling, but for the values that name the coupling", "program": "dft"}, "notes": ["Coordinates of k are in the reciprocal axes of the conventional cell."], "structure": {"cell": {"a": 8.109, "b": 4.835, "c": 12.255, "beta": 104.01}, "sites": [["Na", "4e", 0.1204, 0.2467, 0.0565], ["Na", "4e", 0.363, 0.7246, 0.5275], ["Si", "4e", 0.0975, 0.7031, 0.2232], ["Si", "4e", 0.4728, 0.6817, 0.8183], ["O", "4e", 0.0485, 0.1252, 0.7326], ["O", "4e", 0.1103, 0.7323, 0.5986], ["O", "4e", 0.2743, 0.7457, 0.8202], ["O", "4e", 0.4055, 0.244, 0.5629], ["O", "4e", 0.4837, 0.1469, 0.2865]], "relaxed_in": "r²SCAN", "starting_structure": "a measured one from the Crystallography Open Database"}, "values": {"band_gap_eV": 6.38, "gap_type": "direct", "valence_top_at": "Γ", "conduction_bottom_at": "Γ", "least_direct_gap_eV": 6.38, "band_gap_with_spin_orbit_eV": 6.38}, "ground_state": {"method": "r²SCAN", "program": "dft", "energy_above_hull_meV_per_atom": 0, "band_gap_eV": 5.26, "magnetic_order": "none"}, "notes_on_the_results": {"notes": ["The valence bands are as high at the zone-boundary point k = (0.5, 0.5, 0), to within 0.01 eV.", "Spin–orbit coupling doesn't change the gap in r²SCAN on this structure, and so is taken not to change HSE06's."], "on_the_method": {"known_error": "In our tests on 19 crystals other than halides to which it gave over 6 eV, HSE06 missed the measured gap, mostly an edge of absorption, by 0.65 eV on average, and was usually too narrow."}}, "run_times": {"this_property": ["HSE06 single point with band energies (36 atoms, 12 k-points, bands at 7 k-points): 96 s on 16 vCPUs (Intel Xeon).", "r²SCAN+SOC single point with band energies (36 atoms, 24 k-points, with a search for the band edges over many further k-points): 31 s on 16 vCPUs (AMD EPYC).", "Together these used 34 vCPU-minutes.", "Of these, the runs added for a study of the band edges with spin–orbit coupling (methods run: r²SCAN+SOC) used 8.3 vCPU-minutes.", "A calculation may also rest on runs that weren't added for it."]}}